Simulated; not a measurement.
{"formula": "La2Cr2C3", "space_group": "C2/m", "property": "electric field gradients and quadrupole couplings", "method": {"name": "r²SCAN", "program": "dft", "known_error": "In our tests on 74 crystals, none a known magnet or with a U, 83 quadrupole couplings lay typically 10% from the measured ones, but small ones can be far off, and in four salts with nearly degenerate d orbitals Fe's Mössbauer splittings were mostly 1.6 to 3 times too large."}, "notes": ["The gradients are for atoms at rest. Vzz is the tensor's principal value of largest size. A coupling is the size of eQVzz/h, for the isotope's tabulated quadrupole moment Q (Stone, IAEA, INDC(NDS)-0833, 2021). A site's number counts its element's sites in the structure's order.", "The gradients are those of the magnetic state, whose order, uneven filling of the orbitals or slight distortion can give a site a gradient or an asymmetry that the structure's symmetry forbids. Where it makes a site's atoms differ, the largest is given. An NQR line leaves out the hyperfine field of that order, which would split it.", "The remaining notes are on the crystal's structure and ground state.", "r²SCAN puts the magnetic metals Cr, Fe and Co too low in energy beside many of their compounds, so one that has been made can seem unstable, most of all where that element is among its competing phases.", "r²SCAN can give a metal moments that are too large, or that the real one lacks, and can choose the wrong order."], "caution": "Some of these results are doubtful; see the notes after them.", "structure": {"cell": {"a": 10.499, "b": 3.538, "c": 6.653, "beta": 122.26}, "sites": [["La", "4i", 0.4259, 0, 0.6657], ["Cr", "4i", 0.1993, 0, 0.0783], ["C", "2a", 0, 0, 0], ["C", "4i", 0.2069, 0, 0.7822]], "relaxed_in": "r²SCAN", "starting_structure": "a calculated one from the Alexandria database"}, "values": {"sites": {"La": {"Vzz_1e21_V_per_m2": 10.7, "asymmetry": 0.87, "Vzz_axis": "along a (towards a neighbouring C)", "isotope": "139La", "quadrupole_coupling_size_MHz": 53.4, "highest_NQR_line_MHz": 10.5}, "Cr": {"Vzz_1e21_V_per_m2": 4.51, "asymmetry": 0.77, "isotope": "53Cr", "quadrupole_coupling_size_MHz": 16.4, "highest_NQR_line_MHz": 8.95}, "C1": {"Vzz_1e21_V_per_m2": -1.98, "asymmetry": 0.58}, "C2": {"Vzz_1e21_V_per_m2": 1.83, "asymmetry": 0.6}}}, "ground_state": {"method": "r²SCAN", "program": "dft", "energy_above_hull_meV_per_atom": 42, "magnetic_order": "antiferromagnetic"}, "notes_on_the_results": {"notes": ["At Cr, C1 and C2, a coarser mesh of k-points may change the gradient by up to a quarter, or by 0.04 × 10²¹ V/m² where it is small.", "Where the asymmetry is near 1, Vzz's sign and axis say little.", "The remaining notes are on the crystal's structure and ground state.", "Another structure of this formula, one built by analogy with a form of Sm₂Cr₂C₃, in space group C2/m too but with its atoms arranged differently, lies 21 meV per atom below the crystal."]}, "run_times": {"this_property": ["r²SCAN single point with electric field gradients, 2 runs (14 atoms, spin-polarised): 79 s (540 k-points) and 2.7 min (972 k-points) on 16 vCPUs (AMD EPYC)."]}}